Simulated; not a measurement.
{"formula": "Ti2VO3(PO4)", "space_group": "P1", "property": "effective masses", "method": {"name": "r²SCAN+U without spin–orbit coupling or phonons, as the bare bands' conductivity masses, averaged over each edge's carriers at 300 K", "program": "The DFT code and BoltzTraP2 26.3.1"}, "notes": ["A carrier's mass is the harmonic mean over directions.", "The distance to the next band is the least at one k-point, among the states within 0.1 eV of the edge.", "The moments are held in their order, which a real crystal may have lost at 300 K. Another order, even of nearly the same energy, can halve or double a heavy mass.", "Values are capped at 50 mₑ. A heavier mass is only rough, and the interpolation's noise can make it far too light.", "These masses can depend strongly on the U, and with the same U two codes differed by a quarter in one of our tests. Real carriers in such a crystal may hop as small polarons, which are left out.", "The remaining notes are on the crystal's structure and ground state.", "In our tests on oxides, the gap in r²SCAN with a U missed measured ones by 0.5 eV on average, and was about as often too wide as too narrow.", "r²SCAN+U can choose the wrong magnetic order, or give one to a crystal that really has none.", "With a U, an order of the d orbitals can distort a crystal far more than it really does."], "caution": "Some of these results are doubtful; see the notes after them.", "values": {"electron_mass_mₑ": 6.9, "electron_masses_by_direction_mₑ": {"at 12° from a": 4.1, "at 5° from b": 6.8, "at 9° from the normal to the ab plane": 24}, "electron_density_of_states_mass_mₑ": 9.7, "effective_density_of_conduction_states_at_300_K_per_cm3": 7.5e+20, "distance_to_the_next_conduction_band_of_its_spin_eV": 0.01, "hole_mass_mₑ": "over 50", "hole_masses_by_direction_mₑ": {"at 14° from [111]": "over 50", "at 4° from [01−1]": "over 50", "at 2° from [1−1−1]": "over 50"}, "hole_density_of_states_mass_mₑ": 30, "effective_density_of_valence_states_at_300_K_per_cm3": 4.1e+21, "distance_to_the_next_valence_band_of_its_spin_eV": 0.25}, "structure": {"cell": {"a": 4.878, "b": 5.327, "c": 5.385, "alpha": 106.62, "beta": 97.4, "gamma": 97.36}, "sites": [["Ti", "1a", 0, 0, 0], ["Ti", "1a", 0.392, 0.568, 0.9552], ["V", "1a", 0.4057, 0.9381, 0.572], ["P", "1a", 0.8146, 0.476, 0.4774], ["O", "1a", 0.0729, 0.675, 0.6699], ["O", "1a", 0.2, 0.8309, 0.1857], ["O", "1a", 0.214, 0.2047, 0.8417], ["O", "1a", 0.6297, 0.6276, 0.3385], ["O", "1a", 0.6302, 0.8616, 0.8862], ["O", "1a", 0.6463, 0.3296, 0.6298], ["O", "1a", 0.9483, 0.289, 0.2767]], "relaxed_in": "r²SCAN+U (U = 1.4 eV on Ti and 1 eV on V)", "starting_structure": "a calculated one from the Open Quantum Materials Database"}, "ground_state": {"method": "r²SCAN+U", "program": "dft", "energy_above_hull_meV_per_atom": 57, "magnetic_order": "antiferromagnetic"}, "notes_on_the_results": {"notes": ["Holes: 200 mₑ at 14° from [111], 400 at 4° from [01−1] and 710 at 2° from [1−1−1], with a harmonic mean of 340. Their density-of-states mass, with all bands and valleys, is 30.0 mₑ. At the edge's own wavevector, the next band of its spin lies 0.34 eV lower. Among the states within 0.1 eV of the edge, that vertical distance falls to about 0.25 eV.", "The gap of these bands, 1.21 eV, is well under HSE06's, 2.06, but HSE06 can overstate the gaps of such compounds, so either may be the nearer.", "The magnetic cell is twice as large as the crystal's primitive cell. That folds the bands, so the next band can be the same one, brought from another wavevector.", "The remaining notes are on the crystal's structure and ground state.", "The crystal's relaxation began in space group Cm with 11 atoms in the primitive cell, and didn't keep that symmetry."], "on_the_method": {"known_error": "We have no test on magnets or on bands as narrow as its electrons' and holes', whose masses depend strongly on the functional and the U, and whose real carriers often hop as small polarons."}}, "run_times": {"this_property": ["r²SCAN+U single point with band energies, 6 runs (22 atoms, 168 k-points, spin-polarised): from 49 s (bands at 1 k-point) to 3.4 min (bands at 320 k-points) on 16 vCPUs (AMD EPYC), summing to 11 min.", "BoltzTraP2, band interpolation and Boltzmann transport (22 atoms, 16 bands, 372 irreducible k-points): 12 s on 4 vCPUs (AMD EPYC).", "Together these used 2.9 vCPU-hours."]}}